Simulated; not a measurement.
{"step": "Ni(iPr-amd)* + H* → Ni* + HiPr-amd*", "abbreviations": {"HiPr-amd": "N,N'-diisopropylacetamidine, C8H18N2", "iPr-amd": "N,N'-diisopropylacetamidinate, C8H17N2"}, "face": "δ-Ni₂Si(100)", "about": "Part of a network of reactions for the thermal atomic layer deposition of Ni2Si on itself. The slab was cut from the crystal at rev-vdW-DF2's lattice (a = 5.016, b = 3.715, c = 7.040 Å), and is 6.9 Å thick, with its lowest 44% of atoms held and Ni outermost. In rev-vdW-DF2 it had the lowest surface energy, by only 1 to 3%, of 57 endings of 9 low-index faces that aren't polar, each in its smallest cell, at chemical potentials midway between those of the film's equilibria with its two neighbouring solids. In rev-vdW-DF2's tests of this slab with Cl, CO and an adatom, a finer k-mesh than the energies' moved an energy of adsorption by up to 0.007 eV (0.5%), a wider cell (where the site was the same) by 0.009 eV (0.7%), and more held layers by 0.07 eV (5.0%), where the percentages are of those energies' mean size. The film is taken to be this form of the crystal, though it may grow in another, or be amorphous.", "method": "Plane-wave PAW DFT in our DFT code. rev-vdW-DF2 made the structures and vibrations, from starts that learned potentials proposed, and r²SCAN+rVV10, optB88-vdW and RPBE are single points on those structures. optB88-vdW is close kin to rev-vdW-DF2, so their agreement shows little, and RPBE has no dispersion, so it binds large fragments too weakly. A star marks what is adsorbed. Each fragment is alone in its cell on a clean face, where a film that grows is crowded and rough. Energies are electronic, with no zero-point energy unless they say so. The slab is Ni72Si36, with its lowest 48 atoms held, in a cell of 1.57 nm² by 25 Å, with a dipole correction. Its k-mesh is 2×2 shifted for structures and 2×2 shifted for energies, which are extrapolated from a Gaussian smearing of 0.2 eV. Each energy had a search for lower electronic states. rev-vdW-DF2's also tested for a magnet, and the other methods have spin only where it found one. Wavenumbers are with the slab held still, so by the reduced mass the stretch of a bond to one of its atoms is too low, by up to about half where that atom is much the lighter. Reactants and products are each at their lowest found, and apart, from runs that aren't among those timed here. Atoms count as bonded within 1.22 times the sum of their covalent radii plus 0.1 Å, and hollows of different stacking aren't told apart.", "search": "The learned potential PET-MAD began 32 scans, and refined the lowest, which it also tried at 24 other places. Another learned potential climbed from 32 copies of the lowest tops. DFT tried 1 of the lowest paths, and a lower one may exist. Moves between sites and conformers are taken to be faster than the step. One calculator jumped between all these structures, which is the likely cause of any warning on its trajectory's energy.", "known_errors": ["Against 15 barriers of small molecules on Ru, Rh, Ir and NiAl, derived from measurements (three are those of functionals that match molecular beams, one of them RPBE), the mean absolute error was 0.41 eV (46% of the mean size) in rev-vdW-DF2, 0.50 (55%) in r²SCAN+rVV10, 0.35 (39%) in optB88-vdW and 0.16 (18%) in RPBE. On average rev-vdW-DF2 put the 7 from the gas 0.56 eV (77%) too low, the 5 splittings on the surface 0.29 eV (31%) too low and the 3 recombinations 0.28 eV (22%) too high. In rev-vdW-DF2, 29 differences between them of over 0.2 eV (0.87 on average) were 58% off, and 86% had the right sign. So rev-vdW-DF2 missed our pass mark (0.2 eV and 25%, with differences under 50% off and 85% right in sign). RPBE met it. Trends between faces are barely tested. No measured case had a halogen, a precursor or a large ligand, or was on Mo or a silicide.", "In all 26 whole reactions that were checked against tabulated enthalpies (of metal halides, carbonyls and RuO₄), all four methods put the way from the gaseous precursor to the film too far uphill, by a mean 1.6 to 1.9 eV a molecule (47% to 57% of the mean size). Their spread doesn't show this error, and how it's shared among the steps is unknown.", "A random 162 steps were searched again on PET-MAD alone, about three times as hard and from another seed. In rev-vdW-DF2 its top was over 0.1 eV lower (about 14% of a typical barrier) in 24, and that much higher in 11. Only 10 of the lower ones were converged saddles that lead to the products, and those were at most 0.5 eV lower.", "As a test of the program alone, VASP made r²SCAN+rVV10 single points on the same structures for 1099 steps of smaller fragments without spin. Its barriers differed from our DFT code's by a mean 0.004 eV (0.6% of their mean size), and by at most 0.03."], "outcome": "The top is a saddle that was converged on DFT's forces, with a negative curvature along its mode. DFT relaxations from its two sides gave the structures before and after it. Those could stop at 0.05 eV/Å, so either may be a shelf and no true minimum. It's the highest point of a path of several stages, not all of which DFT followed.", "top_above_the_reactants_eV": {"rev-vdW-DF2": 1.07, "r²SCAN+rVV10": 1.12, "optB88-vdW": 1.09, "RPBE": 0.68, "range": "0.44 eV, 44% of their mean size (0.05 eV without RPBE)"}, "reaction_energy_eV": {"rev-vdW-DF2": 0.03, "r²SCAN+rVV10": 0.17, "optB88-vdW": -0.04, "RPBE": -0.45, "range": "0.62 eV, 359% of their mean size (0.21 eV without RPBE)", "signs": "differ"}, "rates": {"about": "By transition-state theory, at kT/h over the highest in free energy of the top and the two sides, with no tunnelling, diffusion or count of equivalent paths. Where two fragments meet, a constant is per site, and is to be multiplied by both coverages. The adsorbate's atoms vibrate harmonically on a rigid slab, with imaginary modes and those under 50 cm⁻¹ raised to that, which understates the entropy of what is loosely bound.", "°C": [200, 300, 400], "forward": {"rev-vdW-DF2_zero_point_change_to_the_top_eV": -0.03, "rev-vdW-DF2_prefactor_over_the_top_at_300_°C_per_s": "4.4e+13", "log10_rate_constant_per_s": {"rev-vdW-DF2": [2.5, 4.5, 5.9], "r²SCAN+rVV10": [2.0, 4.1, 5.5], "optB88-vdW": [2.2, 4.3, 5.7], "RPBE": [6.6, 7.9, 8.8], "range": [4.6, 3.8, 3.3], "range_without_RPBE": [0.5, 0.4, 0.4]}}, "backward": {"rev-vdW-DF2_zero_point_change_to_the_top_eV": -0.22, "rev-vdW-DF2_prefactor_over_the_top_at_300_°C_per_s": "1.9e+13", "log10_rate_constant_per_s": {"rev-vdW-DF2": [4.4, 6.0, 7.2], "r²SCAN+rVV10": [5.4, 6.9, 7.9], "optB88-vdW": [3.4, 5.2, 6.4], "RPBE": [3.5, 5.2, 6.5], "range": [2.0, 1.7, 1.5], "range_without_RPBE": [2.0, 1.7, 1.5]}}}, "in_rev-vdW-DF2": {"apart": {"Ni(iPr-amd)*": "Ni to 4 Ni and 3 Si; N to 1 Ni and 1 Si", "H*": "H to 2 Ni", "Ni*": "Ni to 4 Ni and 3 Si", "HiPr-amd*": "N to 1 Ni (×2)"}, "along_the_path": {"before": {"eV_against_the_top_on_the_structures_mesh": -0.75, "parting_Ni1–N18_Å": 1.9, "forming_N7–H29_Å": 2.58, "bonded": "Ni to 3 Ni and 2 Si; N to 1 Ni; H to 2 Ni"}, "top": {"eV_against_the_top_on_the_structures_mesh": 0.0, "parting_Ni1–N18_Å": 1.91, "forming_N7–H29_Å": 1.5, "bonded": "Ni to 2 Ni and 2 Si; N to 1 Ni; H to 1 Ni"}, "after": {"eV_against_the_top_on_the_structures_mesh": -0.97, "parting_Ni1–N18_Å": 1.97, "forming_N7–H29_Å": 1.03, "bonded": "Ni to 4 Ni and 2 Si; N to 1 Ni"}}, "at_the_top": {"bonds_to_the_slab_Å": {"Ni1–Si(s)": [2.25, 2.29], "Ni1–Ni(s)": [2.52, 2.53], "N7–Ni(s)": [1.99], "H29–Ni(s)": [1.55]}, "own_bonds_Å": {"C2–C6": 1.52, "C6–N7": 1.37, "N7–C8": 1.49, "C8–C10": 1.53, "C8–C14": 1.53, "Ni1–N18": 1.91, "C6–N18": 1.33, "N18–C19": 1.49, "C19–C21": 1.53, "C19–C25": 1.53}, "bader_charge_e": -0.17, "bader_charges_e": {"Ni1": 0.1, "C2": 0.02, "C6": 0.97, "N7": -1.01, "C8": 0.34, "C10": 0.02, "C14": 0.01, "N18": -1.08, "C19": 0.33, "C21": 0.01, "C25": 0.01}, "work_function_eV": {"clean": 4.96, "with_it": 3.83}, "d_band_centre_of_the_bonded_atoms_when_clean_eV": -1.64, "largest_move_of_a_slab_atom_Å": 0.21, "wavenumbers_cm-1": "1087i 34 44 50 63 97 106 123 133 146 172 176 191 220 221 228 229 245 256 263 327 343 392 399 451 467 493 507 570 614 640 801 816 866 900 902 908 917 927 997 1009 1014 1087 1103 1111 1114 1152 1160 1287 1293 1300 1312 1338 1342 1344 1355 1358 1363 1382 1407 1411 1418 1423 1429 1434 1435 1441 1462 1466 1609 2740 2901 2921 2931 2952 2956 2963 2977 2980 2990 2998 3005 3006 3013 3028 3030 3058", "structure_Å": "Ni1 0.00 0.00 0.50; C2 0.98 2.04 4.18; H3 0.28 1.80 5.00; H4 1.87 1.41 4.31; H5 1.29 3.08 4.28; C6 0.38 1.79 2.80; N7 -0.08 2.89 2.11; C8 -0.60 4.02 2.93; H9 -0.56 3.69 3.98; C10 -2.09 4.26 2.66; H11 -2.65 3.31 2.63; H12 -2.51 4.91 3.45; H13 -2.23 4.79 1.69; C14 0.23 5.30 2.81; H15 1.29 5.12 3.07; H16 0.20 5.70 1.79; H17 -0.16 6.07 3.48; N18 0.38 0.57 2.28; C19 0.80 -0.55 3.18; H20 0.65 -0.24 4.22; C21 2.27 -0.92 2.98; H22 2.93 -0.03 3.03; H23 2.43 -1.39 2.00; H24 2.59 -1.63 3.76; C25 -0.10 -1.76 2.95; H26 0.04 -2.19 1.94; H27 0.15 -2.55 3.68; H28 -1.16 -1.50 3.07; H29 0.98 3.33 1.14; Ni(s) -0.39 -0.71 -1.90; Ni(s) 0.90 1.37 -1.42; Si(s) -1.39 1.29 -0.71; Si(s) 1.82 -0.72 -0.71; Ni(s) -0.17 3.11 0.13"}}, "notes": ["Whatever has over nine atoms other than H is in a wider cell than the rest. Each energy is taken against its own cell's clean slab."], "run_times": ["a search for a fragment's poses with the learned potential PET-MAD (136 atoms): 1,769 s on 16 vCPUs (Intel Xeon).", "a search for a step's saddles with the learned potential PET-MAD (137 atoms): 4,044 s on 16 vCPUs (Intel Xeon).", "rev-vdW-DF2 search for a saddle and its ends in our DFT code, with the learned potential PET-MAD choosing the steps (137 atoms): 959 s on 16 vCPUs (AMD EPYC).", "rev-vdW-DF2 relaxation of a slab in our DFT code (108 atoms): 70 s on 16 vCPUs (AMD EPYC).", "rev-vdW-DF2 single point on a slab in our DFT code, with a search for lower electronic states, 3 runs (108 to 137 atoms): 65 to 739 s each on 16 vCPUs (AMD EPYC).", "r²SCAN+rVV10 single point on a slab in our DFT code, with a search for lower electronic states, 2 runs (108 to 137 atoms): 272 to 285 s each on 16 vCPUs (AMD EPYC).", "optB88-vdW single point on a slab in our DFT code, with a search for lower electronic states, 2 runs (108 to 137 atoms): 76 to 87 s each on 16 vCPUs (AMD EPYC).", "RPBE single point on a slab in our DFT code, with a search for lower electronic states, 2 runs (108 to 137 atoms): 70 to 81 s each on 16 vCPUs (AMD EPYC, Intel Xeon).", "searches for saddles and their ends with a learned potential, and not DFT (137 atoms): 24 s on one shared H100.", "rev-vdW-DF2 force constants of an adsorbate by finite differences in our DFT code, 5 runs (137 atoms): 1,209 to 3,814 s each on 16 vCPUs (AMD EPYC, Intel Xeon)."]}